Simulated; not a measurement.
{"formula": "Mn3O5F", "space_group": "C2/m", "property": "band gap", "method": {"name": "HSE06, without phonons or spin–orbit coupling", "program": "dft", "known_error": "In our tests on 44 magnetic insulators of 3d metals, HSE06 missed the measured gap, mostly an edge of absorption, by 0.7 eV on average, and was usually too wide."}, "notes": ["The least direct gap is taken within one spin.", "HSE06's band edges were sought on its k-mesh, at points where the ground state's bands lie at or near their edges, and where its own levels pointed to a narrower gap. So a place that symmetry doesn't fix is usually taken from those bands, and is only rough.", "HSE06 can hold up moments and open a false gap in a compound that is really a metal, as many with one d electron or a mixed valence are.", "Coordinates of k are in the reciprocal axes of the conventional cell.", "The remaining notes are on the crystal's structure and ground state.", "r²SCAN+U can choose the wrong magnetic order, or give one to a crystal that really has none."], "caution": "The crystal's structure or ground state is in some doubt; see the notes after the results.", "values": {"band_gap_eV": 0.12, "gap_type": "indirect", "valence_top_at": "near k = (0.37, 0.27, 0.31)", "conduction_bottom_at": "Γ", "least_direct_gap_eV": 0.59, "least_direct_gap_at": "near k = (0.3, 0, 0.29)", "sizes_of_the_largest_moments_within_atomic_spheres_μB": {"Mn": 3.15, "O": 0.1}}, "structure": {"cell": {"a": 8.701, "b": 6.206, "c": 7.106, "beta": 112.66}, "sites": [["Mn", "2a", 0, 0, 0], ["Mn", "2c", 0, 0, 0.5], ["Mn", "4i", 0.3187, 0, 0.3263], ["Mn", "4i", 0.328, 0, 0.8447], ["O", "4g", 0, 0.3063, 0], ["O", "4i", 0.0948, 0, 0.2922], ["O", "4i", 0.2278, 0, 0.0358], ["O", "8j", 0.1705, 0.1951, 0.664], ["F", "4i", 0.4414, 0, 0.6357]], "relaxed_in": "r²SCAN+U (U = 1.7 eV on Mn)", "starting_structure": "a calculated one from the Materials Project"}, "ground_state": {"method": "r²SCAN+U", "program": "dft", "energy_above_hull_meV_per_atom": 43, "band_gap_eV": 0.0, "magnetic_order": "ferromagnetic", "kind_of_order_is_decided_in_this_method": false}, "notes_on_the_results": {"notes": ["Both edges belong to the majority spin.", "The remaining notes are on the crystal's structure and ground state.", "Another structure of this formula, one from the Materials Project in space group P-1, lies 9 meV per atom below the crystal.", "The magnetic order is undecided, since the lowest states are too close to rank with confidence.", "The crystal comes out as a metal with its U, which suits insulators: a U favours moments, and an order of charges or orbitals that would open a gap can be missed."]}, "run_times": {"this_property": ["HSE06 single point with band energies, 4 runs (18 atoms, 98 k-points, spin-polarised): from 2.3 min (bands at 14 k-points) to 2.4 min (bands at 9 k-points) on 16 vCPUs (Intel Xeon), summing to 9.5 min.", "PBEsol+U single point, 6 runs (18 atoms, 16 k-points, spin-polarised): 6 to 17 s each on 4 vCPUs (Intel Xeon), summing to 63 s.", "PBEsol+U search for the lowest filling of the orbitals (18 atoms, 16 k-points, spin-polarised, light settings): 33 s on 4 vCPUs (Intel Xeon).", "Together these used 2.6 vCPU-hours."]}}